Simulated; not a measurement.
{"material": "amorphous Si₈₂Ge₁₀Ca₈ oxide", "nominal_atomic_percent": {"Ca": 2.74, "Ge": 3.42, "O": 65.75, "Si": 28.08}, "how_its_cells_were_made": "The learned potential PET-MAD-S 1.6 cooled 6 melts of about 100 atoms (starting temperature 3900 to 4400 K) at 87 to 96 K/ps, with its pressure corrected to DFT's, to 45% of their starting temperature, and then to 300 K in a few ps. VASP, in r²SCAN+rVV10 without spin, then relaxed each glass's atoms and volume at 0 K. Springs kept the hot anions from pairing. So fast a quench leaves more disorder than a real glass has, and the composition may really crystallise or unmix.", "cell": "Number 1 of 6. One cell's values scatter about the glass's.", "atoms_in_the_cell": {"Ca": 3, "Ge": 3, "O": 65, "Si": 28}, "structure": {"method": "A learned potential's quench, last relaxed in r²SCAN+rVV10 by our DFT code.", "cubic_cell_side_angstrom": 11.447, "positions_angstrom": {"Ca": [[0.87, 2.96, 9.93], [0.45, 4.22, 1.62], [4.19, 9.87, 10.9]], "Ge": [[7.87, 3.11, 8.88], [7.81, 0.89, 6.62], [2.08, 0.25, 8.56]], "O": [[2.51, 5.37, 0.7], [5.7, 6.05, 10.69], [4.2, 6.47, 8.59], [6.2, 0.0, 1.57], [10.88, 10.6, 11.36], [4.72, 1.12, 3.62], [1.5, 11.37, 6.96], [3.51, 7.5, 10.93], [1.08, 7.6, 0.67], [6.64, 3.97, 0.53], [7.77, 5.2, 2.66], [11.15, 5.68, 2.92], [8.68, 5.5, 0.15], [7.71, 1.72, 9.92], [9.31, 5.85, 4.79], [0.16, 8.67, 10.07], [9.47, 10.05, 3.65], [1.29, 0.01, 2.77], [9.2, 4.14, 9.27], [3.73, 4.1, 7.52], [10.68, 8.87, 1.56], [1.18, 2.56, 3.59], [3.67, 11.2, 1.6], [0.1, 7.15, 7.8], [2.89, 10.3, 5.06], [0.06, 10.14, 5.27], [7.16, 11.43, 7.99], [8.67, 0.67, 1.21], [8.1, 9.59, 1.46], [8.19, 2.5, 7.26], [9.01, 3.25, 1.34], [2.67, 1.95, 8.46], [6.68, 1.24, 5.32], [9.11, 11.36, 5.97], [2.02, 2.88, 0.36], [1.39, 6.3, 9.89], [4.94, 5.92, 6.12], [1.76, 8.68, 6.62], [4.29, 1.78, 6.28], [7.26, 10.83, 10.72], [11.04, 1.84, 1.8], [8.77, 7.62, 2.93], [3.95, 3.67, 2.06], [4.3, 7.97, 4.76], [5.51, 8.58, 9.78], [4.31, 3.81, 10.85], [9.45, 11.28, 9.22], [1.7, 9.97, 0.55], [11.06, 4.39, 11.04], [2.33, 6.14, 6.72], [10.3, 1.69, 10.86], [0.11, 4.41, 5.19], [10.68, 0.9, 4.19], [10.14, 6.54, 9.8], [6.39, 3.97, 9.23], [2.69, 9.14, 2.84], [3.16, 10.67, 9.27], [4.75, 5.78, 3.45], [1.86, 2.78, 6.17], [2.71, 4.42, 4.29], [0.56, 0.68, 9.39], [5.2, 3.42, 4.44], [5.07, 10.03, 3.5], [0.28, 6.98, 5.21], [6.84, 6.86, 4.53]], "Si": [[9.77, 5.13, 10.45], [4.82, 7.19, 9.91], [10.69, 0.2, 10.21], [0.27, 9.09, 0.26], [3.19, 2.66, 7.09], [0.1, 7.2, 9.4], [4.97, 11.36, 2.6], [8.18, 6.37, 3.73], [7.87, 0.17, 9.44], [8.0, 4.52, 1.22], [1.44, 3.58, 4.84], [4.15, 4.29, 3.53], [0.35, 1.27, 3.1], [7.58, 10.97, 0.87], [10.16, 10.93, 4.8], [5.25, 6.65, 4.72], [1.53, 10.12, 5.96], [2.12, 6.72, 11.3], [3.23, 3.87, 0.62], [5.24, 1.89, 4.96], [3.73, 9.3, 4.1], [10.92, 5.76, 4.46], [9.68, 1.86, 0.91], [2.25, 10.44, 1.97], [1.12, 7.21, 6.56], [5.79, 4.45, 10.67], [9.32, 9.02, 2.38], [3.8, 5.7, 7.25]]}}, "density": {"method": "The volume that VASP's r²SCAN+rVV10 gave after the learned potential's quench.", "known_error": "It was 4% from the measured density (root mean square) in 45 oxide glasses and dense films.", "g_per_cm3": 2.4}, "thermal_conductivity": {"method": "Calculated by the harmonic theory of Allen and Feldman, in r²SCAN+rVV10 without spin, by our plane-wave PAW DFT code. That relaxed the cell's atoms again at its volume, to 0.003 eV/Å, and found its force constants by perturbation theory, at 500 eV and Γ. They were interpolated to 4×4×4 wavevectors, with the long-ranged forces of the Born charges. A mode's diffusivity sums its couplings to the others by the heat flux, and we gave that sum's delta function a Gaussian's standard deviation of 1.5 meV, which is four spacings of the lower half of the modes. The modes have Bose–Einstein statistics, and the structure is frozen at every temperature. Anharmonicity, the long free paths of sound waves, any electrons' heat and a film's interfaces are left out.", "known_error": "It usually reads low, and it failed its check on films. For about 55 bulk oxide glasses at room temperature, it gave a median 0.8 of the measured value, and 0.65 to 1.1 for eight in ten. About a quarter of those were measured as diffusivities, which we multiplied by our own heat capacities. For 19 oxide and nitride films the median was 0.8 too, but that range was 0.5 to 1.6, and it predicted the changes between one laboratory's films no better than assuming none. In–Zn and In–Ga–Zn oxides read 0.45 to 0.75, and no oxide of Hf or Zr could be checked. Other temperatures are nearly unchecked, and the cold values can be much lower still, as Si₃N₄'s was at 100 K.", "at_300_k_w_per_m_k": 0.851, "along_x_y_and_z_at_300_k_w_per_m_k": [0.909, 0.814, 0.831], "by_temperature_w_per_m_k": {"100 K": 0.446, "150 K": 0.607, "200 K": 0.716, "250 K": 0.794, "300 K": 0.851, "400 K": 0.93, "500 K": 0.98, "600 K": 1.01}}, "dielectric_response": {"method": "Perturbation theory in r²SCAN+rVV10 by our DFT code, on a shifted 2×2×2 mesh, with the ions' part from the harmonic modes at Γ. One soft mode can dominate that part in a cell.", "known_error": "These weren't themselves checked against measurements. In 356 oxide cells both constants were a median 2% above those of a method in VASP, whose static constant erred by about 25% against measured oxides. That one was 1.6 to 1.8 times too high for five of nine films with much La or Zr, and only 0.4 to 0.6 of the four highest measured constants, those of Nb₂O₅, SrTa₂O₆, LaLuO₃ and a bismuth borate.", "electronic_dielectric_constant": 2.23, "static_dielectric_constant": 4.63, "mean_born_charges_e": {"Ca": 2.26, "Ge": 3.19, "O": -1.64, "Si": 3.23}}, "run_times": ["r²SCAN+rVV10 relaxation, perturbation theory with a field and Allen–Feldman sums in our DFT code (99 atoms): 421 s on 16 vCPUs (AMD EPYC)."]}